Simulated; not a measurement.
{"formula": "Ca2Nb2O7", "space_group": "P-1", "property": "electric field gradients and quadrupole couplings", "method": {"name": "r²SCAN", "program": "dft", "known_error": "In our tests on 74 crystals, 83 quadrupole couplings of various elements lay typically 10% from the measured ones, and within 25% four times in five, though small ones can be far off."}, "notes": ["The gradients are for atoms at rest. Vzz is the tensor's principal value of largest size. A coupling is the size of eQVzz/h, for the isotope's tabulated quadrupole moment Q (Stone, IAEA, INDC(NDS)-0833, 2021). A site's number counts its element's sites in the structure's order.", "The remaining notes are on the crystal's structure and ground state.", "In a wide-gap oxide of Ti, V, Nb, Ta, Mo or W, the gap in r²SCAN is typically 0 to 15% below the measured edge of absorption, by our tests."], "caution": "Some of these results are doubtful; see the notes after them.", "structure": {"cell": {"a": 6.922, "b": 7.282, "c": 7.302, "alpha": 82.17, "beta": 80, "gamma": 64.12}, "sites": [["Ca", "2i", 0.2417, 0.3467, 0.3411], ["Ca", "2i", 0.252, 0.743, 0.9678], ["Nb", "2i", 0.2342, 0.8429, 0.453], ["Nb", "2i", 0.2898, 0.2426, 0.839], ["O", "2i", 0.0494, 0.14, 0.4248], ["O", "2i", 0.1325, 0.1065, 0.9638], ["O", "2i", 0.1338, 0.4245, 0.6647], ["O", "2i", 0.2769, 0.6627, 0.2838], ["O", "2i", 0.3421, 0.3789, 0.0114], ["O", "2i", 0.3853, 0.7445, 0.6529], ["O", "2i", 0.4521, 0.9438, 0.2898]], "relaxed_in": "r²SCAN", "starting_structure": "a guess, made by putting other elements into another crystal's structure, and relaxing or resizing it with learned potentials"}, "values": {"sites": {"Ca1": {"Vzz_1e21_V_per_m2": -2.96, "asymmetry": 0.33, "isotope": "43Ca", "quadrupole_coupling_size_MHz": 2.92, "highest_NQR_line_MHz": 0.619}, "Ca2": {"Vzz_1e21_V_per_m2": 3.66, "asymmetry": 0.43, "isotope": "43Ca", "quadrupole_coupling_size_MHz": 3.61, "highest_NQR_line_MHz": 0.759}, "Nb1": {"Vzz_1e21_V_per_m2": 4.09, "asymmetry": 0.99, "isotope": "93Nb", "quadrupole_coupling_size_MHz": 31.6, "highest_NQR_line_MHz": 4.82}, "Nb2": {"Vzz_1e21_V_per_m2": -3.28, "asymmetry": 0.55, "Vzz_axis": "at 55° to its shortest bond (to O)", "isotope": "93Nb", "quadrupole_coupling_size_MHz": 25.4, "highest_NQR_line_MHz": 4.13}, "O1": {"Vzz_1e21_V_per_m2": -1.15, "asymmetry": 0.86, "isotope": "17O", "quadrupole_coupling_size_MHz": 0.712, "highest_NQR_line_MHz": 0.193}, "O2": {"Vzz_1e21_V_per_m2": 1.39, "asymmetry": 0.61, "isotope": "17O", "quadrupole_coupling_size_MHz": 0.863, "highest_NQR_line_MHz": 0.244}, "O3": {"Vzz_1e21_V_per_m2": 1.38, "asymmetry": 0.7, "isotope": "17O", "quadrupole_coupling_size_MHz": 0.853, "highest_NQR_line_MHz": 0.237}, "O4": {"Vzz_1e21_V_per_m2": 1.64, "asymmetry": 0.83, "isotope": "17O", "quadrupole_coupling_size_MHz": 1.02, "highest_NQR_line_MHz": 0.277}, "O5": {"Vzz_1e21_V_per_m2": 1.46, "asymmetry": 0.9, "isotope": "17O", "quadrupole_coupling_size_MHz": 0.903, "highest_NQR_line_MHz": 0.243}, "O6": {"Vzz_1e21_V_per_m2": -1.96, "asymmetry": 0.52, "isotope": "17O", "quadrupole_coupling_size_MHz": 1.21, "highest_NQR_line_MHz": 0.347}, "O7": {"Vzz_1e21_V_per_m2": 1.96, "asymmetry": 0.37, "isotope": "17O", "quadrupole_coupling_size_MHz": 1.21, "highest_NQR_line_MHz": 0.354}}}, "ground_state": {"method": "r²SCAN", "program": "dft", "energy_above_hull_meV_per_atom": 62, "magnetic_order": "none"}, "notes_on_the_results": {"notes": ["By Löwdin's projections, Nb1's d orbitals hold 3.11 electrons, and dxy + dx²−y² − (dxz + dyz)/2 − dz² is +0.17, with z along the axis of Vzz; Nb2's d orbitals hold 3.19 electrons, and dxy + dx²−y² − (dxz + dyz)/2 − dz² is −0.02, with z along the axis of Vzz. These counts move charge from anions to cations, so they compare only between sites with like neighbours, and to about 0.03 electron. A positive imbalance makes Vzz more positive, but uneven p orbitals, which aren't counted, often outweigh it.", "Where the asymmetry is near 1, Vzz's sign and axis say little.", "The remaining notes are on the crystal's structure and ground state.", "The crystal lies 62 meV per atom above another structure of this formula, in space group Pna2_1."]}, "run_times": {"this_property": ["r²SCAN single point with electric field gradients (22 atoms, 120 k-points): 14 s on 16 vCPUs (AMD EPYC).", "r²SCAN single point (22 atoms, 120 k-points): 18 s on 16 vCPUs (AMD EPYC).", "Together these used 8.5 vCPU-minutes."]}}